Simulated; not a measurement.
{"formula": "ScHf2Zr3N6", "space_group": "C2/m", "property": "relaxed structure and formation energy", "method": {"name": "r²SCAN", "program": "dft", "known_error": "On compounds other than oxides and halides in our tests, it missed measured formation enthalpies by 0.06 eV per atom and volumes by 1.6% on average. Its competing phases and elements may have used any of our builds. Put on one zero, their energies agreed within 0.13 meV per atom in nine of ten, but about one magnetic run in fifty ended in another state."}, "notes": ["A learned potential took the relaxation's first steps, and DFT finished it. No distortion of lower symmetry was looked for, except any that an order of spins or orbitals brings, so the crystal may be unstable against one.", "The values with spin–orbit coupling rest on a further run, with no atom moved. All the others leave it out.", "The hull is built from a list of measured and predicted phases of these elements, in the same method. Most of those were relaxed by a learned potential and then loosely by DFT, which in a few left the potential's cell as it was.", "In our tests the cohesive energies of 22 transition metals missed by 0.4 eV per atom on average, and a compound carries its elements' errors in proportion.", "The states at the Fermi level are averaged over about 0.1 eV.", "A label such as Zr1 counts that element's sites, in the structure's order.", "The formation energy is relative to hcp Sc (ferromagnetic in r²SCAN, unlike the real metal; the moments lower that metal by about 40 meV per Sc atom), hcp Hf, ω-Zr (lower in r²SCAN than its usual form) and N₂ molecules.", "Our list of phases has no other structure of this formula, so none was compared."], "structure": {"cell": {"a": 5.562, "b": 9.629, "c": 5.593, "beta": 109.36}, "sites": [["Sc", "2a", 0, 0, 0], ["Hf", "4g", 0, 0.3337, 0], ["Zr", "2d", 0, 0.5, 0.5], ["Zr", "4h", 0, 0.1635, 0.5], ["N", "4i", 0.2542, 0, 0.7616], ["N", "8j", 0.2478, 0.1675, 0.2422]], "relaxed_in": "r²SCAN", "before_relaxation": {"source": "a calculated one from the Alexandria database", "space_group": "C2/m", "cell": {"a": 5.579, "b": 9.673, "c": 5.624, "beta": 109.14}, "sites": [["Sc", "2a", 0, 0, 0], ["Hf", "4g", 0, 0.3334, 0], ["Zr", "2d", 0, 0.5, 0.5], ["Zr", "4h", 0, 0.1639, 0.5], ["N", "4i", 0.2558, 0, 0.7636], ["N", "8j", 0.2471, 0.1679, 0.2398]]}}, "values": {"formation_energy_eV_per_atom": -1.992, "energy_above_hull_meV_per_atom": 23, "cohesive_energy_eV_per_atom": 7.2, "band_gap_eV": 0.0, "states_at_fermi_level_per_eV_per_atom": 0.27, "unenhanced_sommerfeld_coefficient_mJ_per_K2_per_mol_of_atoms": 0.64, "density_g_per_cm3": 8.93, "volume_Å3_per_atom": 11.77, "magnetic_order": "none", "formation_energy_with_spin_orbit_eV_per_atom": -1.99, "band_gap_with_spin_orbit_eV": 0.0, "states_at_fermi_level_with_spin_orbit_per_eV_per_atom": 0.27, "dimensions_of_bonding": 3, "is_polar": false, "nearest_neighbours_Å": {"Hf–N": 2.24, "Sc–N": 2.24, "Zr–N": 2.29}, "neighbours": {"Sc": "6 N (2 at 2.24 and 4 at 2.26 Å), 6 Hf at 3.21 Å and 6 Zr (4 at 3.21 and 2 at 3.22 Å) [ScN₆ octahedron]", "Hf": "6 N (2 at 2.24 and 4 at 2.25 Å), 3 Hf (1 at 3.20 and 2 at 3.21 Å), 3 Sc at 3.21 Å and 6 Zr (4 at 3.22 and 2 at 3.24 Å) [HfN₆ octahedron]", "Zr1": "6 N (4 at 2.30 and 2 at 2.31 Å), 6 Zr (4 at 3.20 and 2 at 3.24 Å), 4 Hf at 3.22 Å and 2 Sc at 3.22 Å [ZrN₆ octahedron]", "Zr2": "6 N (2 at 2.29, 2 at 2.30 and 2 at 2.31 Å), 6 Zr (1 at 3.15, 2 at 3.20 and 3 at 3.24 Å), 2 Sc at 3.21 Å and 4 Hf (2 at 3.22 and 2 at 3.24 Å) [ZrN₆ octahedron]", "N1": "2 Hf at 2.24 Å, 1 Sc at 2.24 Å and 3 Zr (2 at 2.29 and 1 at 2.31 Å)", "N2": "2 Hf at 2.25 Å, 1 Sc at 2.26 Å and 3 Zr (2 at 2.30 and 1 at 2.31 Å)"}, "lowest_mixture_of_other_formulas": [{"formula": "HfZrN2", "space_group": "P6_3/mmc", "share_of_atoms": 0.667, "formation_energy_eV_per_atom": -1.97, "structure_is_from": "Alexandria"}, {"formula": "ScZrN2", "space_group": "P4/mmm", "share_of_atoms": 0.333, "formation_energy_eV_per_atom": -2.106, "structure_is_from": "OQMD"}], "energy_above_that_mixture_meV_per_atom": 23}, "notes_on_the_results": {"notes": ["Through its 6 N, Sc shares edges with 6 Hf and 6 Zr, and corners with 6 Zr. Through its 6 N, Hf shares edges with 3 Sc, 3 Hf and 6 Zr, and corners with 6 Zr. Through its 6 N, each Zr shares edges with 2 Sc, 4 Hf and 6 Zr, and corners with 2 Sc and 4 Hf.", "No lower state came from starting with parallel spins."]}, "run_times": {"relaxation_and_ground_state": ["The learned potential PET-MAD, first guess at the structure, which DFT may not use (12 atoms): 17 s on 4 vCPUs (AMD EPYC).", "r²SCAN single point, 2 runs (12 atoms): 12 s (4×4×4 k-mesh, spin-polarised) and 14 s (252 k-points, light settings) on 4 vCPUs (AMD EPYC).", "r²SCAN single point, 3 runs (12 atoms): from 10 s to 16 s (both of those: 252 k-points, spin-polarised, light settings) on 16 vCPUs, summing to 40 s.", "r²SCAN relaxation, 2 runs (12 atoms): 14 s (256 k-points, 5 steps) and 17 s (600 k-points, 4 steps) on 16 vCPUs (AMD EPYC).", "r²SCAN single point with band energies (12 atoms, 288 k-points, bands at 452 k-points): 21 s on 16 vCPUs (AMD EPYC).", "r²SCAN single point with density of states (12 atoms, 135 k-points, 1,080-point k-mesh for the density of states): 14 s on 16 vCPUs (AMD EPYC).", "r²SCAN+SOC single point with density of states (12 atoms, 135 k-points, 1,080-point k-mesh for the density of states): 47 s on 16 vCPUs (AMD EPYC).", "Together these used 44 vCPU-minutes."]}}